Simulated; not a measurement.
{"formula": "Sr2PdGa4Ge3", "space_group": "P-4m2", "property": "plasma frequency and Fermi velocity", "method": {"name": "r²SCAN", "program": "The DFT code and BoltzTraP2 26.3.1", "known_error": "In our tests on 28 metals, its plasma frequencies missed the measured ones by 13% in the median and were mostly too high, most of all in the magnets Fe and FeSn, at 1.7 and 2.6 times the measured."}, "notes": ["BoltzTraP2 interpolated the bands from 4158 irreducible k-points. The sums over the Fermi surface are at 300 K, without spin–orbit coupling. The plasma frequency is Drude's, unscreened. All electrons are taken to have one mean free path λ, which isn't calculated. Correlations that make electrons heavier are left out."], "values": {"plasma_frequency_eV": 3.76, "rms_fermi_velocity_1e5_m_per_s": 6.51, "resistivity_times_mean_free_path_1e-16_ohm_m2": 25.1, "lowest_plasma_frequency_eV": 1.46, "highest_plasma_frequency_eV": 4.49, "resistivity_times_mean_free_path_along_best_axis_1e-16_ohm_m2": 18.1, "resistivity_times_mean_free_path_along_worst_axis_1e-16_ohm_m2": 108}, "structure": {"cell": {"a": 4.516, "c": 10.371}, "sites": [["Sr", "2g", 0, 0.5, 0.2435], ["Pd", "1a", 0, 0, 0], ["Ga", "1c", 0.5, 0.5, 0.5], ["Ga", "1d", 0, 0, 0.5], ["Ga", "2g", 0, 0.5, 0.8782], ["Ge", "1b", 0.5, 0.5, 0], ["Ge", "2g", 0, 0.5, 0.6293]], "relaxed_in": "r²SCAN", "starting_structure": "a calculated one from the Alexandria database"}, "ground_state": {"method": "r²SCAN", "program": "dft", "energy_above_hull_meV_per_atom": 78, "magnetic_order": "none"}, "notes_on_the_results": {"notes": ["The plasma frequency is 4.49 eV in the ab plane and 1.46 along c, with a root mean square of 3.76. On their own k-mesh, these sums have 0.27 states per eV and atom at the Fermi level.", "The resistivity times λ is 18.1 × 10⁻¹⁶ Ω m² in the ab plane and 108 along c, with a harmonic mean of 25.1."]}, "run_times": {"this_property": ["r²SCAN single point with band energies (10 atoms, 216 k-points, bands at 50 k-points): 32 s on 4 vCPUs (AMD EPYC).", "r²SCAN single point with band energies, 11 runs (10 atoms, 216 k-points): from 17 s (bands at 105 k-points) to 94 s (bands at 2,079 k-points) on 16 vCPUs (AMD EPYC), summing to 8.1 min.", "BoltzTraP2, band interpolation and Boltzmann transport, 5 runs (10 atoms): from 5 s (4 bands, 50 irreducible k-points) to 25 s (5 bands, 1,560 irreducible k-points) on 4 vCPUs, summing to 50 s.", "BoltzTraP2, band interpolation and Boltzmann transport (10 atoms, 5 bands, 4,158 irreducible k-points): 3.4 min on 32 vCPUs (AMD EPYC).", "Together these used 4.1 vCPU-hours."]}}